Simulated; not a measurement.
{"series": "A molecule breaks one of a surface atom's bonds (the etchant: HCl; the proton's relay: none; the surface: Si(111), with one H on each top Si atom; the site: 1; the bond: to *Si (a back bond); the atom's bonds to the solid: 1; the added atom: Ge)", "what_changes": "the atom's end groups", "about": "These values are gathered from the members' own records, and the series may have further members that aren't given here. A pair of members is compared in the methods that have both. The methods disagree on it if two put it in opposite orders, each by more than any stated margin, and it's otherwise too close to tell if one is within that margin. Signs are counted likewise. A percentage is null where the mean size is within the margin. Agreement between methods doesn't show that they're right.", "quantities": [{"quantity": "the barrier from the lowest earlier minimum on the surface to the saddle, in eV", "methods_and_checks": ["Plane-wave PAW DFT on slabs in the DFT code, with no zero-point terms. A learned potential proposed the structures, r²SCAN+rVV10 converged them, and any other method is a single point on those. Where 17 saddles from the same search were set against experiments, mostly for small molecules on silicon and metals, r²SCAN+rVV10's energy from the gas was off by 0.38 eV on average (70% of their mean size), and too low in 16. Against seven measured activation energies of eliminations from silanes, halodisilanes and germanes in the gas, r²SCAN+rVV10 with zero-point terms was off by 0.18 eV on average (8%), and missed our mark on the changes between like reactions (0.28 eV off, or about 100% of their mean size). On those molecules ωB97M-V (7%) and CCSD(T) (5%) met our marks. The highest step of one atom's removal didn't predict the measured activation energies of eight whole etches of Si and SiO₂, and missed our mark. Three of those, all by halogens or their atoms, had a stage for which no path to a stable product was found, and the other five were off by 0.8 eV on average (about 80%). RPBE has no dispersion term, so can put a state that dispersion binds, as it does a large adsorbed molecule, far too high. The methods' agreement is therefore also counted without it. A value “on a cluster” is a hybrid's on the slab, corrected to the named method on a cluster that is cut from it, and so isn't independent of that hybrid's."]}, {"quantity": "the largest rise on the whole way from the reactants to the products, any desorption included, in eV", "methods_and_checks": ["Plane-wave PAW DFT on slabs in the DFT code, with no zero-point terms. A learned potential proposed the structures, r²SCAN+rVV10 converged them, and any other method is a single point on those. Where 17 saddles from the same search were set against experiments, mostly for small molecules on silicon and metals, r²SCAN+rVV10's energy from the gas was off by 0.38 eV on average (70% of their mean size), and too low in 16. Against seven measured activation energies of eliminations from silanes, halodisilanes and germanes in the gas, r²SCAN+rVV10 with zero-point terms was off by 0.18 eV on average (8%), and missed our mark on the changes between like reactions (0.28 eV off, or about 100% of their mean size). On those molecules ωB97M-V (7%) and CCSD(T) (5%) met our marks. The highest step of one atom's removal didn't predict the measured activation energies of eight whole etches of Si and SiO₂, and missed our mark. Three of those, all by halogens or their atoms, had a stage for which no path to a stable product was found, and the other five were off by 0.8 eV on average (about 80%). RPBE has no dispersion term, so can put a state that dispersion binds, as it does a large adsorbed molecule, far too high. The methods' agreement is therefore also counted without it. A value “on a cluster” is a hybrid's on the slab, corrected to the named method on a cluster that is cut from it, and so isn't independent of that hybrid's."]}, {"quantity": "the saddle's energy from the gas, in eV", "methods_and_checks": ["Plane-wave PAW DFT on slabs in the DFT code, with no zero-point terms. A learned potential proposed the structures, r²SCAN+rVV10 converged them, and any other method is a single point on those. Where 17 saddles from the same search were set against experiments, mostly for small molecules on silicon and metals, r²SCAN+rVV10's energy from the gas was off by 0.38 eV on average (70% of their mean size), and too low in 16. Against seven measured activation energies of eliminations from silanes, halodisilanes and germanes in the gas, r²SCAN+rVV10 with zero-point terms was off by 0.18 eV on average (8%), and missed our mark on the changes between like reactions (0.28 eV off, or about 100% of their mean size). On those molecules ωB97M-V (7%) and CCSD(T) (5%) met our marks. The highest step of one atom's removal didn't predict the measured activation energies of eight whole etches of Si and SiO₂, and missed our mark. Three of those, all by halogens or their atoms, had a stage for which no path to a stable product was found, and the other five were off by 0.8 eV on average (about 80%). RPBE has no dispersion term, so can put a state that dispersion binds, as it does a large adsorbed molecule, far too high. The methods' agreement is therefore also counted without it. A value “on a cluster” is a hybrid's on the slab, corrected to the named method on a cluster that is cut from it, and so isn't independent of that hybrid's."]}, {"quantity": "the adsorption energy, in eV", "methods_and_checks": ["Plane-wave PAW DFT on slabs in the DFT code, with no zero-point terms. A learned potential proposed the structures, r²SCAN+rVV10 converged them, and any other method is a single point on those. Where 17 saddles from the same search were set against experiments, mostly for small molecules on silicon and metals, r²SCAN+rVV10's energy from the gas was off by 0.38 eV on average (70% of their mean size), and too low in 16. Against seven measured activation energies of eliminations from silanes, halodisilanes and germanes in the gas, r²SCAN+rVV10 with zero-point terms was off by 0.18 eV on average (8%), and missed our mark on the changes between like reactions (0.28 eV off, or about 100% of their mean size). On those molecules ωB97M-V (7%) and CCSD(T) (5%) met our marks. The highest step of one atom's removal didn't predict the measured activation energies of eight whole etches of Si and SiO₂, and missed our mark. Three of those, all by halogens or their atoms, had a stage for which no path to a stable product was found, and the other five were off by 0.8 eV on average (about 80%). RPBE has no dispersion term, so can put a state that dispersion binds, as it does a large adsorbed molecule, far too high. The methods' agreement is therefore also counted without it. A value “on a cluster” is a hybrid's on the slab, corrected to the named method on a cluster that is cut from it, and so isn't independent of that hybrid's."], "members": [{"member": "H₃", "r²SCAN+rVV10": -0.14, "CCSD(T) on a cluster": -0.15, "HSE06-D3(BJ)": -0.18, "rev-vdW-DF2": -0.14, "RPBE": 0.06, "ωB97M-V": -0.15}, {"member": "I₃", "note": "Its own record lists a doubt.", "r²SCAN+rVV10": -0.24, "CCSD(T) on a cluster": -0.23, "HSE06-D3(BJ)": -0.28, "rev-vdW-DF2": -0.24, "RPBE": 0.05, "ωB97M-V on a cluster": -0.24}], "agreement": {"margin": 0.03, "all methods but CCSD(T) on a cluster and RPBE and ωB97M-V on a cluster": {"on_each_member's_sign": {"agree": 2, "disagree": 0}, "on_each_pair's_order": {"agree": 1, "disagree": 0}}, "all methods": {"on_each_member's_sign": {"agree": 0, "disagree": 2}, "on_each_pair's_order": {"agree": 0, "disagree": 0, "too_close_to_tell": 1}}, "HSE06-D3(BJ) against r²SCAN+rVV10": {"on_each_member's_sign": {"agree": 2, "disagree": 0}, "on_each_pair's_order": {"agree": 1, "disagree": 0}, "mean_difference": -0.04, "mean_absolute_difference_as_percent_of_the_mean_size": 21.1, "mean_absolute_difference_in_changes_between_members_as_percent_of_their_mean_size": 0.0}, "rev-vdW-DF2 against r²SCAN+rVV10": {"on_each_member's_sign": {"agree": 2, "disagree": 0}, "on_each_pair's_order": {"agree": 1, "disagree": 0}, "mean_difference": 0.0, "mean_absolute_difference_as_percent_of_the_mean_size": 0.0, "mean_absolute_difference_in_changes_between_members_as_percent_of_their_mean_size": 0.0}, "CCSD(T) on a cluster against r²SCAN+rVV10": {"on_each_member's_sign": {"agree": 2, "disagree": 0}, "on_each_pair's_order": {"agree": 1, "disagree": 0}, "mean_difference": 0.0, "mean_absolute_difference_as_percent_of_the_mean_size": 5.3, "mean_absolute_difference_in_changes_between_members_as_percent_of_their_mean_size": 20.0}, "RPBE against r²SCAN+rVV10": {"on_each_member's_sign": {"agree": 0, "disagree": 2}, "on_each_pair's_order": {"agree": 0, "disagree": 0, "too_close_to_tell": 1}, "mean_difference": 0.245, "mean_absolute_difference_as_percent_of_the_mean_size": 128.9, "mean_absolute_difference_in_changes_between_members_as_percent_of_their_mean_size": 90.0}}}, {"quantity": "the reaction energy, in eV", "methods_and_checks": ["Plane-wave PAW DFT on slabs in the DFT code, with no zero-point terms. A learned potential proposed the structures, r²SCAN+rVV10 converged them, and any other method is a single point on those. Where 17 saddles from the same search were set against experiments, mostly for small molecules on silicon and metals, r²SCAN+rVV10's energy from the gas was off by 0.38 eV on average (70% of their mean size), and too low in 16. Against seven measured activation energies of eliminations from silanes, halodisilanes and germanes in the gas, r²SCAN+rVV10 with zero-point terms was off by 0.18 eV on average (8%), and missed our mark on the changes between like reactions (0.28 eV off, or about 100% of their mean size). On those molecules ωB97M-V (7%) and CCSD(T) (5%) met our marks. The highest step of one atom's removal didn't predict the measured activation energies of eight whole etches of Si and SiO₂, and missed our mark. Three of those, all by halogens or their atoms, had a stage for which no path to a stable product was found, and the other five were off by 0.8 eV on average (about 80%). RPBE has no dispersion term, so can put a state that dispersion binds, as it does a large adsorbed molecule, far too high. The methods' agreement is therefore also counted without it. A value “on a cluster” is a hybrid's on the slab, corrected to the named method on a cluster that is cut from it, and so isn't independent of that hybrid's."], "members": [{"member": "H₃", "r²SCAN+rVV10": -0.21, "CCSD(T) on a cluster": -0.14, "HSE06-D3(BJ)": -0.04, "rev-vdW-DF2": -0.17, "RPBE": -0.4, "ωB97M-V": -0.2}, {"member": "I₃", "note": "Its own record lists a doubt.", "r²SCAN+rVV10": 0.08, "CCSD(T) on a cluster": 0.45, "HSE06-D3(BJ)": 0.56, "rev-vdW-DF2": 0.18, "RPBE": -0.64, "ωB97M-V on a cluster": 0.38}], "agreement": {"margin": 0.03, "all methods but CCSD(T) on a cluster and RPBE and ωB97M-V on a cluster": {"on_each_member's_sign": {"agree": 2, "disagree": 0}, "on_each_pair's_order": {"agree": 1, "disagree": 0}}, "all methods": {"on_each_member's_sign": {"agree": 1, "disagree": 1}, "on_each_pair's_order": {"agree": 0, "disagree": 1}}, "HSE06-D3(BJ) against r²SCAN+rVV10": {"on_each_member's_sign": {"agree": 2, "disagree": 0}, "on_each_pair's_order": {"agree": 1, "disagree": 0}, "mean_difference": 0.325, "mean_absolute_difference_as_percent_of_the_mean_size": 224.1, "mean_absolute_difference_in_changes_between_members_as_percent_of_their_mean_size": 106.9}, "rev-vdW-DF2 against r²SCAN+rVV10": {"on_each_member's_sign": {"agree": 2, "disagree": 0}, "on_each_pair's_order": {"agree": 1, "disagree": 0}, "mean_difference": 0.07, "mean_absolute_difference_as_percent_of_the_mean_size": 48.3, "mean_absolute_difference_in_changes_between_members_as_percent_of_their_mean_size": 20.7}, "CCSD(T) on a cluster against r²SCAN+rVV10": {"on_each_member's_sign": {"agree": 2, "disagree": 0}, "on_each_pair's_order": {"agree": 1, "disagree": 0}, "mean_difference": 0.22, "mean_absolute_difference_as_percent_of_the_mean_size": 151.7, "mean_absolute_difference_in_changes_between_members_as_percent_of_their_mean_size": 103.4}, "RPBE against r²SCAN+rVV10": {"on_each_member's_sign": {"agree": 1, "disagree": 1}, "on_each_pair's_order": {"agree": 0, "disagree": 1}, "mean_difference": -0.455, "mean_absolute_difference_as_percent_of_the_mean_size": 313.8, "mean_absolute_difference_in_changes_between_members_as_percent_of_their_mean_size": 182.8}}}]}